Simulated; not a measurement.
{"formula": "V8CrMn2", "space_group": "C2/m", "property": "magnetic ground state among collinear orders", "method": {"name": "r²SCAN", "program": "dft", "known_error": "On metals of V to Ni other than oxides and halides in our tests, it told rightly whether a magnet has a net moment or is an antiferromagnet in 82 of 96, made strong magnets' net moments 14% too large on average, and gave moments to 13 of 22 that have no magnetic order. Its competing phases and elements may have used any of our builds. Put on one zero, their energies agreed within 0.13 meV per atom in nine of ten, but about one magnetic run in fifty ended in another state."}, "notes": ["The moments are spins alone, and a site's is that within a sphere whose radius is about 0.4 of its atom's shortest bond.", "A label such as V1 counts that element's sites, in the structure's order.", "r²SCAN puts the magnetic metals Cr, Fe and Co too low in energy beside many of their compounds, so one that has been made can seem unstable, most of all where that element is among its competing phases.", "Plain r²SCAN's moments in the antiferromagnetic metals that we tested were about right where the measured ones are large, but 1 to 2 μB too high where those are about 2 μB or less. Plain r²SCAN also gives moments, small or large, to many metals that have no magnetic order."], "caution": "Some of these results are doubtful; see the notes after them.", "values": {"magnetic_order": "antiferromagnetic", "kind_of_order_is_decided_in_this_method": true, "net_moment_μB_per_formula_unit": 0.0, "site_moments_μB": {"V1": [0.9, -0.9], "V2": [0.79, -0.79], "V3": [0.69, -0.69], "V4": [0.07, -0.07], "Mn": [2.45, -2.45]}, "list_of_orders": [{"order": "the ground state's order (spins opposed in all of the Mn–V1 pairs at 2.53 Å and all of the Mn–Mn pairs at 2.57 Å)", "energy_meV_per_magnetic_atom": -31}, {"order": "spins opposed in all of the Mn–V1 pairs at 2.53 Å and none of the Mn–Mn pairs at 2.57 Å", "energy_meV_per_magnetic_atom": 0}, {"order": "spins opposed in half of the Mn–Mn pairs at 2.57 Å (0.1 μB on V and 1.2 μB on Mn)", "energy_meV_per_magnetic_atom": 23}]}, "structure": {"cell": {"a": 14.989, "b": 2.952, "c": 6.655, "beta": 106.16}, "sites": [["V", "4i", 0.0914, 0, 0.4566], ["V", "4i", 0.183, 0, 0.9089], ["V", "4i", 0.3671, 0, 0.821], ["V", "4i", 0.4551, 0, 0.2668], ["Cr", "2a", 0, 0, 0], ["Mn", "4i", 0.2724, 0, 0.3636]], "relaxed_in": "r²SCAN", "starting_structure": "a calculated one from the Alexandria database"}, "ground_state": {"method": "r²SCAN", "program": "dft", "energy_above_hull_meV_per_atom": 48}, "notes_on_the_results": {"notes": ["By their coarse meshes of k-points, the list's energies can be several meV off.", "Spins are opposed in all of the V2–V2 pairs at 2.52 Å and in all of the Mn–V1 pairs at 2.53 Å.", "This is the lowest state found from 102 collinear starts. The list's distances and energies, per magnetic atom, are from rougher runs with fewer k-points, on one structure close to the final one. With the two compared states relaxed and with the full k-points, this state lies 18.5 meV per magnetic atom below the state that parallel spins led to. Some spins of a parallel start turned over by themselves, so there is no relaxed parallel state to compare with. The atoms that count as magnetic here are 3/4 of the V and all of the Mn."]}}